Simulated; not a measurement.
{"formula": "Sn3GeO5", "space_group": "P2_1", "property": "Seebeck coefficient against doping and temperature", "of": {"carriers": "electrons"}, "method": {"name": "Boltzmann equation at a constant relaxation time, on HSE06's bands with spin–orbit coupling, as our own script fitted them to its levels and r²SCAN's", "program": "The DFT code and BoltzTraP2 26.3.1", "known_error": "In our only tests with gaps over 1 eV in r²SCAN, on three oxides and TiCoSb, whose gaps reach 2.2 eV, it fell short of all 14 measured coefficients, typically by a third. Our checks add no k-points between the lines that a note describes, so a value can occasionally be off by several times what they show, above all where many bands cross near an edge, as in a supercell."}, "notes": ["Each mass is that of one parabolic band with as many electrons and the same conductivity or Seebeck coefficient.", "The values without an axis are for grains of all orientations side by side. In so low a symmetry the axes are the conductivity's principal ones, which are found anew at each doping and temperature.", "While one sign of carrier conducts, the coefficient depends on how the relaxation time changes with energy, and not on its length. The second set of values has scattering in proportion to the density of states, which in doped crystals missed measurements by more, nearly always falling short, and sometimes had the wrong sign.", "The highest power factor is sought among the dopings of 10¹⁷ to 10²¹ per cm³ that give the coefficient the carriers' own sign, and leave the Fermi level within 0.5 eV of the gap.", "Doping only moves the Fermi level in the static crystal's bands, which is crude at 10²¹ per cm³. Phonon drag and polarons are left out, and whether the crystal can be so doped or so heated isn't calculated.", "The remaining notes are on the crystal's structure and ground state.", "The gap in r²SCAN is typically 20 to 30% too narrow, by our tests."], "structure": {"cell": {"a": 5.392, "b": 10.031, "c": 5.498, "beta": 93.49}, "sites": [["Sn", "2a", 0.0002, 0, 0.0042], ["Sn", "2a", 0.0592, 0.7475, 0.5074], ["Sn", "2a", 0.4724, 0.2474, 0.0554], ["Ge", "2a", 0.4535, 0.0237, 0.5594], ["O", "2a", 0.1711, 0.6674, 0.8574], ["O", "2a", 0.2388, 0.5762, 0.3614], ["O", "2a", 0.2818, 0.0888, 0.799], ["O", "2a", 0.3212, 0.094, 0.2869], ["O", "2a", 0.4235, 0.8492, 0.5583]], "relaxed_in": "r²SCAN", "starting_structure": "a calculated one from the Open Quantum Materials Database"}, "values": {"net_doping_per_cm3": [1e+18, 1e+19, 1e+20, 1e+21], "seebeck_coefficient_microvolt_per_K": {"300 K": [-521, -326, -150, -49], "600 K": [-624, -427, -237, -96], "900 K": [-688, -490, -296, -131]}, "seebeck_coefficient_with_scattering_by_density_of_states_microvolt_per_K": {"300 K": [-448, -256, -100, -10], "600 K": [-552, -355, -169, -31], "900 K": [-610, -412, -219, -59]}, "seebeck_coefficient_by_axis_microvolt_per_K": {"best conducting": {"300 K": [-521, -326, -151, -52], "600 K": [-627, -430, -240, -95], "900 K": [-689, -491, -297, -126]}, "second": {"300 K": [-521, -326, -150, -39], "600 K": [-619, -421, -230, -86], "900 K": [-679, -481, -287, -125]}, "third": {"300 K": [-522, -326, -149, -64], "600 K": [-628, -431, -242, -118], "900 K": [-705, -507, -315, -158]}}, "conductivity_over_relaxation_time_1e18_per_ohm_m_s": {"300 K": [0.037, 0.37, 3.6, 27], "600 K": [0.033, 0.33, 3.2, 26], "900 K": [0.029, 0.29, 2.8, 24]}, "conductivity_over_relaxation_time_by_axis_1e18_per_ohm_m_s": {"best conducting": {"300 K": [0.052, 0.52, 5.0, 42], "600 K": [0.047, 0.47, 4.6, 39], "900 K": [0.042, 0.42, 4.1, 35]}, "second": {"300 K": [0.042, 0.42, 4.1, 28], "600 K": [0.037, 0.37, 3.6, 26], "900 K": [0.032, 0.32, 3.1, 24]}, "third": {"300 K": [0.017, 0.17, 1.6, 12], "600 K": [0.015, 0.15, 1.5, 13], "900 K": [0.014, 0.14, 1.4, 13]}}, "fermi_level_above_the_conduction_band_bottom_eV": {"300 K": [-0.08, -0.02, 0.06, 0.24], "600 K": [-0.24, -0.12, 0.02, 0.22], "900 K": [-0.42, -0.24, -0.05, 0.19]}, "conductivity_mass_in_electron_masses": {"300 K": [0.76, 0.76, 0.79, 1.0], "600 K": [0.85, 0.85, 0.87, 1.1], "900 K": [0.97, 0.97, 0.99, 1.2]}, "seebeck_mass_in_electron_masses": {"300 K": [1.2, 1.3, 1.3, 1.7], "600 K": [1.4, 1.4, 1.4, 1.7], "900 K": [1.5, 1.5, 1.5, 1.7]}, "highest_power_factor_over_relaxation_time_1e10_W_per_m_K2_s": {"300 K": 8.2, "600 K": 24, "900 K": 41}, "doping_at_that_power_factor_per_cm3": {"300 K": 1e+20, "600 K": 8e+20, "900 K": 8e+20}, "seebeck_coefficient_at_that_power_factor_microvolt_per_K": {"300 K": -128, "600 K": -107, "900 K": -143}, "gap_of_these_bands_eV": 2.3}, "ground_state": {"method": "r²SCAN", "program": "dft", "energy_above_hull_meV_per_atom": 90, "magnetic_order": "none"}, "notes_on_the_results": {"notes": ["The bands are r²SCAN's, corrected by a fit to HSE06's own levels at 37 k-points. Near the edges the fit misses a point that is left out of it by about 2 meV, on average.", "The bands have a gap of 2.30 eV, against a gap of 1.86 eV in r²SCAN with spin–orbit coupling.", "Within 0.3 eV of their bottom, the conduction bands have minima at a point near k = (0.21, 0, 0.25) (2 valleys, in one spin–orbit branch), at a point near k = (0.21, 0, 0.25) (2 valleys, in one spin–orbit branch, 0.02 eV higher) and at a point near k = (0.19, 0.5, 0.21) (2 valleys, 0.22 eV higher). Here k is in the reciprocal axes of the conventional cell. Valleys with a barrier of under 15 meV between them count as one. Where the coupling parts the spins, a valley that is named for a point may lie beside it. Where two bands cross, the interpolation can make the crossing look like a valley.", "The sums count the calculated bands' states within 1.2 eV of the band edges, with BoltzTraP2's limit on the Fermi function's argument (fd._FD_XMAX) set to 60. For the second set, our script finds the mean squared velocity at each energy in bins of 0.005 meV, on up to eight randomly shifted k-meshes.", "BoltzTraP2 interpolated the bands from 730 k-points that symmetry leaves distinct, and misses further points near the edges by about 1 meV. The crystal's lattice planes lie up to 10.0 Å apart, so each k-point near a band edge was put on a line of 12 across the zone, at right angles to those planes. As a check, the sums were repeated with lines of half as many, and with a Fourier series that is smoother from one line to the next, each time with other random shifts. That changes the given tables of Seebeck coefficients and conductivities by 2% or less, with a coefficient's size taken as at least 86 μV/K and at most 500."]}, "run_times": {"this_property": ["r²SCAN+SOC single point with band energies, 7 runs (18 atoms, 36 k-points): from 14 s (bands at 7 k-points) to 58 s (bands at 69 k-points) on 16 vCPUs (AMD EPYC), summing to 4.8 min.", "Gaussian-process model of a hybrid's correction to the bands, 3 runs: 1 to 2 s each on 4 vCPUs (AMD EPYC), summing to 5 s.", "HSE06+SOC single point with band energies, 3 runs (18 atoms, 12 k-points, light settings): from 2.8 min (bands at 9 k-points) to 3.4 min (bands at 12 k-points) on 16 vCPUs (AMD EPYC), summing to 9.1 min.", "r²SCAN+SOC single point with band energies, 5 runs (18 atoms, 36 k-points): from 2.2 min (bands at 88 k-points) to 2.9 min (bands at 89 k-points) on 16 vCPUs (Intel Xeon), summing to 13 min.", "BoltzTraP2, band interpolation and Boltzmann transport, 3 runs (18 atoms, 16 bands): from 15 s (730 irreducible k-points) to 21 s (441 irreducible k-points) on 4 vCPUs (AMD EPYC), summing to 56 s.", "BoltzTraP2, band interpolation and search for valleys (18 atoms, 16 bands, 294 irreducible k-points): 4 s on 4 vCPUs (AMD EPYC).", "Together these used 7.4 vCPU-hours."]}}